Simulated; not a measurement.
{"property": "formation energy and charge levels of a defect in a 2D semiconductor or insulator", "host": "monolayer GaSe (GaSe type)", "formula": "GaSe", "defect": "an adatom of Ru", "symbol": "Ru_ad", "series": ["Adatoms on monolayer GaSe, with what is put in changing", "Monolayers with Ru as an adatom, with the host changing"], "method": "Plane-wave PAW DFT in our DFT code, on a free-standing monolayer that repeats only in its plane, with no symmetry and no vibrations. r²SCAN+rVV10 made 116 rough relaxations in a cell of 48 sites at one k-point, from different sites, remade bonds, random moves and net spins, and from the lowest neutral shapes among 120 relaxations in a learned potential. The search had no starts from the learned potential PET-MAD. In 3,051 other cases its starts gave a neutral form over 0.1 eV (4% of a typical gap) below the other first starts' in 1.0%, and such a form of another defect in 2.4%. That test covered only neutral states. r²SCAN+rVV10 relaxed the lowest few at each charge in the main cell of 144 sites at Γ, and HSE06, which has no dispersion here, relaxed the lowest few of those, and each charge's shape at the next. r²SCAN+rVV10 also tried HSE06's lowest. rev-vdW-DF2 relaxed only r²SCAN+rVV10's lowest, or failing that HSE06's. Each of these three functionals has its own lattice, which is held. Forces were brought under 0.025 eV/Å. The charges from −2 to +2 were tried. The screened hybrid is a single point on HSE06's structure. It is r²SCAN with a share of exact exchange that follows the sheet's calculated screening, from 13% at short range to 100% at long range. Spin–orbit coupling is only in the values that name it, which are single points with any moment along the normal. Each listed charge's lowest state in the main cell was tested by our DFT code's search for lower electronic states. A charged cell is corrected to a lone defect by our own form of the dielectric-slab correction (after Komsa and others, Phys. Rev. X 4, 031044), with r²SCAN+rVV10's static polarisabilities and the far atoms' potentials.", "lab_check_and_known_error": "This kind missed its lab check for levels, sites and ionisation energies, and passed it for the type of doping. The levels were measured by tunnelling in Mo and W dichalcogenides on substrates, while these sheets are free, and are themselves uncertain by 0.1 to 0.35 eV. With spin–orbit shifts added, HSE06's one-electron levels missed 21 measured depths by 0.30 eV on average (14% of the gap, against a mark of 10%), mostly by being shallower, and ordered 87% of clearly different pairs rightly. Its charge transition levels missed 12 by 0.29 eV (15%), the screened hybrid's by 0.27 (14%), and both ordered only 55% rightly. HSE06 had the measured type of doping in 24 of 26 cases, and the site, shape or spin in 10 of 14, some of them measured on thicker crystals, and two hosts' ionisation energies missed by 3% on average. Before doubtful measurements were set aside those were 25 of 29, 10 of 15 and, for three hosts, 6%. No formation energy was checked against a measurement. In r²SCAN+rVV10, and mostly in Mo and W dichalcogenides, a cell about twice as large moved formation energies and levels by 0.02 eV on average (under 1% of the mean energy or gap), though a shallow carrier's can move by 0.2. In that functional VASP repeated 49 formation energies to 0.02 eV on average (0.7% of their mean size), and 99 levels to under 0.01 eV (0.3% of the gap). In 59 cases from across this kind, a search with three times the starts found an HSE06 state that was over 0.1 eV lower (4% of a typical gap) at 10 of 195 charges, by up to 0.85 eV, though at none in a Mo or W dichalcogenide.", "definitions": "A defect counts as named while its guests stay near their sites and no other atom leaves its own by most of a bond. Other defects of the same atoms, such as swaps, weren't searched in full. Charge transition levels are thermodynamic, between the lowest shapes and spins found at each charge, and include the weakly screened energy of charging a sheet in vacuum. Of the band gaps, only the screened hybrid's and G₀W₀'s have that energy too, so a level just beyond another method's edge (a negative depth) can be inside a free sheet's gap. The screened hybrid's depths can be a few tenths of an eV too large, as its gap is mostly wider than G₀W₀'s and lacks spin–orbit coupling. A substrate or a dielectric would narrow the gap, and make donors and acceptors shallower. A carrier spreads over the cell if its mean weight on the outer half of the atoms is over 60% of that on all. A charge that is only such a carrier isn't counted, and a method that doesn't hold a charge has no value for its levels. A defect that is positive at mid-gap acts as a donor, and one that is negative as an acceptor, while a neutral one may still be a deep trap. There two charges are given where a level lies within 0.1 eV, and a neutral defect's spread carrier counts as given up. The screening length is 2π times the in-plane polarisability. One-electron levels are Kohn–Sham eigenvalues above that method's valence band, aligned by the far atoms with no charge correction. They're among the ten bands on either side of the last filled one, less those that spread over the cell. Without spin or spin–orbit coupling each holds two electrons. HSE06's solid reservoirs have r²SCAN+rVV10's cells, which are scaled to its own minimum unless they hold layers, chains or molecules. In a limit that is rich in one of the host's elements, the monolayer sets the other's, and no further compound is considered. A method in which the monolayer is unstable against its elements has no such limits. Heights count from the bent sheet, and nearest atoms are in Å from the defect's middle, with z along the normal. Moments are Hirshfeld's. A small v is a vacancy.", "notes": ["HSE06 suits metals poorly, so its formation energies that rest on metallic Ru are less sure, though the levels don't rest on that. In HSE06, r²SCAN+rVV10 and rev-vdW-DF2 that metal has a cohesion of about 5.3, 6.7 and 7.2 eV an atom.", "In HSE06 and r²SCAN+rVV10 neutral Ru_ad is metastable, since the same atoms are lower as another defect, which is described at the end. No barrier between them was calculated, and no other neutral value is of that form.", "Ru_ad(+1) is counted, in r²SCAN+rVV10 and the runs that start from it, with a net spin of 1 μB and another shape. There: One Ru lies 0.26 Å beyond the sheet's outer plane of atoms, in a hollow, with 3 Se at 2.25 and 2.56 (×2) Å and 2 Ga at 2.45 Å. Of the host's atoms, these have drawn apart: Ga–Se from 2.46 to 3.25 Å (×2).", "Ru_ad(0) is counted, in r²SCAN+rVV10 and the runs that start from it, with another shape. There: One Ru lies 0.14 Å beyond the sheet's outer plane of atoms, in a hollow, with 3 Se at 2.45 Å and 3 Ga at 2.50 Å.", "In HSE06 the level to the charge +2 lies well inside the valence band, and isn't listed.", "In the screened hybrid the charge -2 is stable over less than 0.15 eV, which is within the method's error."], "host_values": {"lattice_constants_Å": {"HSE06": [3.776], "r²SCAN+rVV10": [3.751], "rev-vdW-DF2": [3.793]}, "bonds_in_HSE06_Å": {"Ga–Ga": [2.46], "Ga–Se": [2.47]}, "band_gap_eV": {"HSE06": 2.85, "screened hybrid": 3.74, "r²SCAN+rVV10": 2.59, "rev-vdW-DF2": 1.86, "r²SCAN+rVV10 with spin–orbit coupling": 2.57, "G₀W₀ from r²SCAN, on HSE06's structure": 3.68}, "valence_band_from_the_vacuum_eV": {"HSE06": -6.31, "screened hybrid": -6.79, "r²SCAN+rVV10": -6.08, "rev-vdW-DF2": -6.02, "r²SCAN+rVV10 with spin–orbit coupling": -6.06}, "static_screening_length_in_r²SCAN+rVV10_Å": 37.5, "carriers_trapped_by_the_perfect_sheet": {"about": "In the same cells and methods, the sheet with no defect was searched for a pair of holes or of electrons that traps itself, from joined atoms and broken bonds, and in HSE06 for a single carrier, from a few distortions. A positive depth means that they are lower trapped than in the band, and a negative one that the state is metastable. No barrier to trapping was calculated, and none of this was checked against a measurement.", "states": [{"carriers": "two electrons", "structure_in_HSE06": "One Ga lies 0.44 Å inwards and 0.91 Å sideways from a site of Ga, with 2 Ga at 2.42 and 2.65 Å and 2 Se at 2.49 Å. From it, that site's other neighbours are 1 Se at 3.48 Å. One Ga lies 0.45 Å inwards and 0.92 Å sideways from a site of Ga, with 2 Ga at 2.42 and 2.65 Å and 2 Se at 2.48 and 2.50 Å. From it, that site's other neighbours are 1 Se at 3.50 Å. Those two sites are 4.51 Å apart.", "transition": "(0/-2)", "below_the_conduction_band_eV": {"HSE06": -0.55, "screened hybrid": -0.11, "r²SCAN+rVV10": -0.57}}, {"carriers": "a hole", "structure_in_HSE06": "No bond is made or broken. The largest moment is 0.08 μB, on Se.", "transition": "(+1/0)", "above_the_valence_band_eV": {"HSE06": -0.27, "screened hybrid": 0.17}}, {"carriers": "two holes", "structure_in_HSE06": "Of the host's atoms, these have drawn apart: Ga–Ga from 2.46 to 4.26 Å.", "transition": "(+2/0)", "above_the_valence_band_eV": {"HSE06": -0.57, "screened hybrid": -0.21, "r²SCAN+rVV10": -0.91}}]}, "formation_energy_eV_per_formula_unit": {"HSE06": -1.42, "r²SCAN+rVV10": -1.26, "rev-vdW-DF2": -1.06}}, "formation_energy_when_neutral_eV": {"caution": "Some of these results are doubtful; see the notes after them.", "from hcp Ru": {"HSE06": 3.14, "r²SCAN+rVV10": 3.71, "rev-vdW-DF2": 3.65}, "notes_on_the_results": {"caution": ["At the charge 0, r²SCAN+rVV10 has another shape or spin than HSE06, and rev-vdW-DF2 starts from that. At the charge 0 the same atoms were 0.5 eV lower as another defect, in HSE06, which isn't counted."]}}, "energy_released_as_the_free_neutral_atom_joins_the_sheet_eV": {"HSE06": 2.13, "r²SCAN+rVV10": 2.96, "rev-vdW-DF2": 3.51}, "charge_with_the_Fermi_level_at_mid_gap": {"HSE06": "0", "screened hybrid": "0", "r²SCAN+rVV10": "0", "rev-vdW-DF2": "0"}, "charges_stable_within_the_gap": {"HSE06": [1, 0, -1], "screened hybrid": [1, 0, -1, -2]}, "charge_transition_levels": [{"transition": "(+1/0)", "caution": "Some of these results are doubtful; see the notes after them.", "from_the_vacuum_eV": {"HSE06": -5.72, "screened hybrid": -5.91, "r²SCAN+rVV10": -5.84, "rev-vdW-DF2": -5.77, "r²SCAN+rVV10 with spin–orbit coupling": -5.83}, "above_the_valence_band_eV": {"HSE06": 0.59, "screened hybrid": 0.88, "r²SCAN+rVV10": 0.24, "rev-vdW-DF2": 0.25, "r²SCAN+rVV10 with spin–orbit coupling": 0.23}, "below_the_conduction_band_eV": {"HSE06": 2.25, "screened hybrid": 2.86, "r²SCAN+rVV10": 2.35, "rev-vdW-DF2": 1.62, "r²SCAN+rVV10 with spin–orbit coupling": 2.34}, "notes_on_the_results": {"caution": ["At the charge +1, r²SCAN+rVV10 has another shape or spin than HSE06, and rev-vdW-DF2 starts from that. At the charge 0, r²SCAN+rVV10 has another shape or spin than HSE06, and rev-vdW-DF2 starts from that. At the charge 0 the same atoms were 0.5 eV lower as another defect, in HSE06, which isn't counted."]}}, {"transition": "(0/-1)", "caution": "Some of these results are doubtful; see the notes after them.", "from_the_vacuum_eV": {"HSE06": -4.38, "screened hybrid": -4.36, "r²SCAN+rVV10": -4.4, "rev-vdW-DF2": -4.66, "r²SCAN+rVV10 with spin–orbit coupling": -4.39}, "above_the_valence_band_eV": {"HSE06": 1.94, "screened hybrid": 2.43, "r²SCAN+rVV10": 1.69, "rev-vdW-DF2": 1.36, "r²SCAN+rVV10 with spin–orbit coupling": 1.66}, "below_the_conduction_band_eV": {"HSE06": 0.91, "screened hybrid": 1.31, "r²SCAN+rVV10": 0.9, "rev-vdW-DF2": 0.51, "r²SCAN+rVV10 with spin–orbit coupling": 0.91}, "notes_on_the_results": {"caution": ["At the charge 0, r²SCAN+rVV10 has another shape or spin than HSE06, and rev-vdW-DF2 starts from that. At the charge 0 the same atoms were 0.5 eV lower as another defect, in HSE06, which isn't counted."]}}, {"transition": "(-1/-2)", "from_the_vacuum_eV": {"HSE06": -3.05, "screened hybrid": -3.1, "r²SCAN+rVV10": -3.14, "rev-vdW-DF2": -3.47, "r²SCAN+rVV10 with spin–orbit coupling": -3.14}, "above_the_valence_band_eV": {"HSE06": 3.26, "screened hybrid": 3.69, "r²SCAN+rVV10": 2.94, "rev-vdW-DF2": 2.55, "r²SCAN+rVV10 with spin–orbit coupling": 2.92}, "below_the_conduction_band_eV": {"HSE06": -0.41, "screened hybrid": 0.04, "r²SCAN+rVV10": -0.35, "rev-vdW-DF2": -0.68, "r²SCAN+rVV10 with spin–orbit coupling": -0.35}, "notes_on_the_results": {"caution": ["In HSE06 and the screened hybrid the perfect sheet's own level for trapped electrons is deeper than this one or within 0.2 eV of it, so in this step the defect holds them little better, if at all."]}}], "agreement_of_the_methods": "HSE06, r²SCAN+rVV10 and rev-vdW-DF2 agree on the sign of the formation energy from the elements, and span 0.57 eV, or 15% of the largest. HSE06, screened hybrid, r²SCAN+rVV10 and rev-vdW-DF2 agree on its charge at mid-gap. From the vacuum, the 4 functionals' (+1/0) levels span 0.19 eV, or 7% of HSE06's gap. From the vacuum, the 4 functionals' (0/-1) levels span 0.30 eV, or 11% of HSE06's gap. From the vacuum, the 4 functionals' (-1/-2) levels span 0.42 eV, or 15% of HSE06's gap.", "states": [{"charge": 1, "method": "HSE06", "net_spin_μB": 3, "structure": "One Ru lies 1.47 Å beyond the sheet's outer plane of atoms, in line with a site of Ga along the normal, with 3 Se at 2.61 Å and 1 Ga at 2.83 Å.", "largest_moments_μB": ["Ru 2.58", "Se 0.08", "Se 0.08", "Se 0.08"], "Bader_charges_e": ["Ru +0.48"], "one_electron_levels_in_the_gap_eV": {"HSE06": ["2.61: up, empty, 38% on Ga, 37% on Se, 26% on Ru", "2.21: down, empty, 62% on Ru, 24% on Se, 14% on Ga", "2.75 (×2): down, empty, 50% on Ru, 29% on Ga, 21% on Se"], "r²SCAN+rVV10 with spin–orbit coupling": ["0.64: empty", "0.77: empty", "1.07: empty", "2.25: empty", "2.32: empty", "2.42: empty", "2.50 (×3): empty", "2.54 (×2): empty"]}, "charge_correction_eV": 0.8, "nearest_atoms": ["Ru 0.00 0.00 3.77", "Se 0.00 2.13 2.26", "Se 1.85 -1.07 2.26", "Se -1.85 -1.07 2.26", "Ga 0.00 0.00 0.94"], "next_states_found": [{"higher_by_eV": {"HSE06": 0.16}, "net_spin_μB": 1, "structure": "One Ru lies 0.30 Å beyond the sheet's outer plane of atoms, in a hollow, with 3 Se at 2.24 and 2.55 (×2) Å and 2 Ga at 2.47 Å. Of the host's atoms, these have drawn apart: Ga–Se from 2.47 to 3.22 Å (×2)."}, {"higher_by_eV": {"HSE06": 0.21}, "net_spin_μB": 1, "structure": "One Ru lies 0.94 Å beyond the sheet's outer plane of atoms, in line with a site of Ga along the normal, with 1 Ga at 2.34 Å and 3 Se at 2.44 (×2) and 2.54 Å."}]}, {"charge": 0, "method": "HSE06", "net_spin_μB": 2, "structure": "One Ru lies 0.22 Å beyond the sheet's outer plane of atoms, in a hollow, with 3 Se at 2.33 and 2.57 (×2) Å and 3 Ga at 2.43 (×2) and 3.00 Å. Of the host's atoms, these have drawn apart: Ga–Se from 2.47 to 3.02 Å and Ga–Se from 2.47 to 3.03 Å.", "largest_moments_μB": ["Ru 1.58", "Se 0.18", "Se 0.07", "Se 0.07"], "Bader_charges_e": ["Ru +0.01"], "one_electron_levels_in_the_gap_eV": {"HSE06": ["0.01: up, filled, 56% on Se, 32% on Ga, 12% on Ru", "0.39: up, filled, 57% on Se, 27% on Ru, 16% on Ga", "0.01: down, filled, 59% on Se, 26% on Ga, 15% on Ru", "0.17: down, filled, 43% on Se, 34% on Ga, 23% on Ru", "0.27: down, filled, 44% on Ru, 39% on Se, 17% on Ga", "2.27: down, empty, 61% on Ru, 22% on Se, 17% on Ga", "2.57: down, empty, 46% on Ru, 29% on Se, 25% on Ga"], "r²SCAN+rVV10 with spin–orbit coupling": ["0.04: filled", "0.17: filled", "0.20: filled", "0.28: filled", "0.33 (×2): filled", "1.59 (×2): empty", "2.36: empty", "2.46: empty"]}, "nearest_atoms": ["Ru 0.00 0.00 2.69", "Se 0.00 -2.31 3.05", "Ga 1.87 -0.70 1.29", "Ga -1.86 -0.70 1.29", "Se 1.93 1.70 2.55", "Se -1.93 1.70 2.55", "Ga 0.00 2.66 1.31"], "next_states_found": [{"higher_by_eV": {"HSE06": 0.01}, "net_spin_μB": 2, "structure": "One Ru lies 0.17 Å beyond the sheet's outer plane of atoms, in a hollow, with 3 Se at 2.46 (×2) and 2.48 Å and 3 Ga at 2.50 and 2.52 (×2) Å."}, {"higher_by_eV": {"HSE06": 0.07}, "net_spin_μB": 0, "structure": "One Se lies 0.89 Å outwards and 0.57 Å sideways from a site of Se, with 1 Ru at 2.24 Å and 1 Ga at 2.46 Å. From it, that site's other neighbours are 2 Ga at 3.25 Å. One Ru lies 0.27 Å beyond the sheet's outer plane of atoms, in a hollow, with 3 Se at 2.24 and 2.59 (×2) Å and 2 Ga at 2.38 Å."}]}, {"charge": -1, "method": "HSE06", "net_spin_μB": 1, "structure": "One Ru lies 0.12 Å beyond the sheet's outer plane of atoms, in a hollow, with 3 Se at 2.33 and 2.60 (×2) Å and 3 Ga at 2.35 (×2) and 2.90 Å. Of the host's atoms, these have drawn apart: Ga–Se from 2.47 to 3.08 Å (×2).", "largest_moments_μB": ["Ru 0.78", "Se 0.15"], "Bader_charges_e": ["Ru -0.18"], "one_electron_levels_in_the_gap_eV": {"HSE06": ["0.02 (×2): up, filled, 64% on Se, 36% on Ga", "0.39: up, filled, 42% on Se, 30% on Ru, 28% on Ga", "0.51: up, filled, 44% on Ru, 30% on Se, 26% on Ga", "0.67: up, filled, 48% on Ru, 40% on Se, 12% on Ga", "1.03: up, filled, 50% on Se, 35% on Ru, 15% on Ga", "0.03 (×2): down, filled, 64% on Se, 36% on Ga", "0.30: down, filled, 45% on Se, 33% on Ru, 22% on Ga", "0.50: down, filled, 43% on Se, 31% on Ga, 26% on Ru", "0.77: down, filled, 52% on Ru, 25% on Se, 24% on Ga", "0.94: down, filled, 56% on Ru, 32% on Se, 12% on Ga"], "r²SCAN+rVV10 with spin–orbit coupling": ["0.02 (×4): filled", "0.27: filled", "0.42: filled", "0.48: filled", "0.66: filled", "0.87: filled", "0.91: filled", "1.19 (×2): filled", "2.33: empty"]}, "charge_correction_eV": 0.74, "nearest_atoms": ["Ru 0.00 0.00 2.63", "Se 0.00 -2.26 3.21", "Ga 1.79 -0.67 1.27", "Ga -1.79 -0.67 1.27", "Se 1.89 1.78 2.72", "Se -1.89 1.78 2.72", "Ga 0.00 2.62 1.38"]}, {"charge": -2, "method": "HSE06", "net_spin_μB": 0, "structure": "One Ru lies 0.07 Å beyond the sheet's outer plane of atoms, in a hollow, with 3 Ga at 2.26 and 2.46 (×2) Å and 3 Se at 2.41 (×2) and 3.14 Å. Of the host's atoms, these have drawn apart: Ga–Se from 2.47 to 3.27 Å (×2). The sheet bends by 0.2 Å across the cell.", "Bader_charges_e": ["Ru -0.35"], "one_electron_levels_in_the_gap_eV": {"HSE06": ["0.09: filled, 63% on Se, 34% on Ga", "0.16: filled, 64% on Se, 36% on Ga", "0.20: filled, 34% on Ga, 34% on Se, 32% on Ru", "0.86: filled, 49% on Ru, 31% on Se, 20% on Ga", "0.95: filled, 35% on Ga, 35% on Ru, 30% on Se", "1.04: filled, 62% on Ru, 25% on Se, 13% on Ga", "1.40: filled, 53% on Se, 31% on Ru, 16% on Ga"], "r²SCAN+rVV10 with spin–orbit coupling": ["0.09 (×2): filled", "0.14 (×2): filled", "0.23 (×2): filled", "0.91 (×2): filled", "0.99 (×2): filled", "1.28 (×2): filled", "1.45 (×2): filled"]}, "charge_correction_eV": 2.96, "nearest_atoms": ["Ru 0.00 0.00 2.62", "Ga 1.49 -0.86 1.15", "Se 1.58 1.76 3.12", "Se -0.73 -2.24 3.12", "Ga -0.55 2.10 1.47", "Ga -2.09 -0.57 1.47", "Se -2.72 1.57 2.70"]}], "lowest_neutral_shapes_of_the_search": [{"method": "r²SCAN+rVV10, roughly, in the small cell", "above_the_lowest_eV": 0.0, "net_spin_μB": 2, "structure": "One Ru lies 0.15 Å beyond the sheet's outer plane of atoms, in a hollow, with 3 Se at 2.46 Å and 3 Ga at 2.50 Å."}, {"method": "r²SCAN+rVV10, roughly, in the small cell", "above_the_lowest_eV": 0.01, "net_spin_μB": 2, "structure": "One Ru lies 0.15 Å beyond the sheet's outer plane of atoms, in a hollow, with 3 Se at 2.34 and 2.54 (×2) Å and 3 Ga at 2.44 (×2) and 2.79 Å. Of the host's atoms, these have drawn apart: Ga–Se from 2.46 to 3.03 Å and Ga–Se from 2.46 to 3.04 Å."}, {"method": "r²SCAN+rVV10, roughly, in the small cell", "above_the_lowest_eV": 0.05, "net_spin_μB": 0, "structure": "One Se lies 0.90 Å outwards and 0.56 Å sideways from a site of Se, with 1 Ru at 2.24 Å and 1 Ga at 2.45 Å. From it, that site's other neighbours are 2 Ga at 3.27 Å. One Ru lies 0.21 Å beyond the sheet's outer plane of atoms, in a hollow, with 3 Se at 2.24, 2.57 and 2.60 Å and 3 Ga at 2.38 (×2) and 3.19 Å."}, {"method": "r²SCAN+rVV10, roughly, in the small cell", "above_the_lowest_eV": 0.32, "net_spin_μB": 2, "structure": "One Ru lies 0.51 Å beyond the sheet's outer plane of atoms, in line with a site of Ga along the normal, with 1 Ga at 2.21 Å and 3 Se at 2.47 Å. Of the host's atoms, these have drawn apart: Ga–Se from 2.46 to 3.20 Å (×2) and Ga–Se from 2.46 to 3.24 Å."}], "the_same_neutral_atoms_as_another_defect": {"lower_by_eV": {"HSE06": 0.52, "r²SCAN+rVV10": 0.58}, "method": "HSE06", "net_spin_μB": 2, "structure": "One Ru lies 0.49 Å from the sheet's middle plane, in a hollow, with 6 Ga at 2.43 (×3), 2.59 and 2.61 (×2) Å and 3 Se at 3.06 Å."}, "run_times": ["r²SCAN+rVV10 single point in our DFT code (48 atoms): 17 s on 4 vCPUs (AMD EPYC).", "r²SCAN+rVV10 rough relaxations of the search, up to eight in turn, in our DFT code, 22 runs (49 atoms): 67 to 8,632 s each on 4 vCPUs (AMD EPYC 9755).", "relaxations with a learned potential, and not DFT (49 atoms): 8 s on one shared H100.", "r²SCAN+rVV10 single point in our DFT code, 7 runs (144 to 145 atoms): 64 to 445 s each on 16 vCPUs (AMD EPYC, AMD EPYC 9755).", "r²SCAN+rVV10 relaxation in our DFT code, 17 runs (145 atoms): 277 to 1,499 s each on 16 vCPUs (AMD EPYC 9755, Intel Xeon 6975P-C).", "HSE06 single point in our DFT code (144 atoms): 14 s on one H200.", "HSE06 relaxation in our DFT code, 24 runs (145 atoms): 19 to 65 s each on one H100.", "r²SCAN+rVV10 search for a lower electronic state in our DFT code, 9 runs (145 atoms): 639 to 3,169 s each on 16 vCPUs (AMD EPYC 9755).", "HSE06 search for a lower electronic state in our DFT code, 9 runs (145 atoms): 49 to 175 s each on one H100.", "screened hybrid single point in our DFT code (144 atoms): 48 s on one H200.", "screened hybrid single point with a search for a lower electronic state in our DFT code, 5 runs (145 atoms): 79 to 415 s each on one H100.", "rev-vdW-DF2 single point in our DFT code (144 atoms): 47 s on 16 vCPUs (AMD EPYC).", "rev-vdW-DF2 relaxation with a search for a lower electronic state in our DFT code, 5 runs (145 atoms): 310 to 671 s each on 16 vCPUs (AMD EPYC 9755).", "r²SCAN+rVV10 spin–orbit single point in our DFT code (144 atoms): 16 s on one H200.", "r²SCAN+rVV10 spin–orbit single point with a search for a lower electronic state in our DFT code, 5 runs (145 atoms): 27 to 63 s each on one H100."]}